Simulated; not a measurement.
{"material": "amorphous AlGaO₃ on InGaAs₂", "family": "amorphous insulators on silicon, germanium and other cubic channels", "design": {"channel": "InGaAs2", "host": "Ga", "guest": "Al", "share": 0.5, "nitrogen": 0}, "what": "one cell of amorphous AlGaO₃", "formula": "Al25Ga25O75", "method": "Quenched from the melt with the learned potential PET-MAD, which also gave the vibrations, and relaxed with its cell in r²SCAN (our DFT code). The gap with vibrations is from one snapshot, so its difference from the gap at rest is noisy. A gap is at Γ. It passes over one filled level for every 20 anions, and up to as many empty ones that are spread over fewer than ten atoms. The optical permittivity is from r²SCAN in VASP.", "check_against_measurements": {"summary": "This method failed its check, against internal photoemission from one group on 12 channels and photoemission from seven groups on silicon. Between channels, a change in the insulator's conduction edge over the channel's valence edge was 0.68 eV off (root mean square), where 0.5 was allowed and predicting no change gives 0.70. A change of insulator was 0.69 eV off for electrons, against 0.64, and 0.87 for holes, against 0.92. Without silica, both were about twice as far off as predicting no change. Against internal photoemission, the conduction edges of insulators other than silica lay 0.5 eV too low on silicon, on average, and 0.5 eV too high on germanium. Barriers for holes were 0.7 eV too high on average, and Al₂O₃'s and HfO₂'s on silicon 0.9 to 2.3 eV too high. Nine of the alloy channels weren't compared, SiGe among them. The channel's gap, which the barrier for electrons subtracts, is unchecked, as are the density, the permittivity and the bonds.", "properties": {}}, "caveats": ["By our own rule, a cell is partly crystallised if its cations' strongest Bragg peak is over half a perfect crystal's. Glassy ones have 0.15 to 0.4 of it, and some lie between.", "The hybrid's gaps of these glasses can miss those of real films by about 2 eV either way. Silica's is 9.9 eV against a measured 8.9 (Afanas'ev and Stesmans, 2000)."], "quench_ps": 14.4, "partly_crystallised": false, "density_g_cm3": 3.98, "optical_permittivity_zz": 2.988, "gap_ev": {"r2scan": 3.43, "hse06": 4.561, "dielectric_dependent_pbe0": 6.157, "dielectric_dependent_pbe0_with_vibrations": 5.914}, "cations": {"Al": {"anions_around": 4.52, "median_bond_angstrom": 1.805}, "Ga": {"anions_around": 4.44, "median_bond_angstrom": 1.869}}, "largest_force_left_ev_angstrom": 0.037, "structure_from_learned_potential": {"lattice_angstrom": [[11.478, 0.0, 0.0], [0.0, 11.478, 0.0], [0.0, 0.0, 11.478]], "sites_fractional": [["O", 0.7415, 0.7385, 0.7062], ["O", 0.547, 0.9939, 0.3052], ["Ga", 0.6638, 0.44, 0.2196], ["O", 0.6742, 0.1563, 0.9343], ["Ga", 0.865, 0.0651, 0.3656], ["O", 0.8771, 0.3347, 0.6305], ["O", 0.8233, 0.6938, 0.4814], ["Al", 0.8108, 0.2017, 0.8747], ["Al", 0.4972, 0.8671, 0.6076], ["O", 0.1144, 0.4104, 0.7083], ["O", 0.9252, 0.1305, 0.4907], ["O", 0.5394, 0.6985, 0.6589], ["Ga", 0.2533, 0.4542, 0.6263], ["Al", 0.4079, 0.6453, 0.6004], ["O", 0.6982, 0.3863, 0.0706], ["Al", 0.5183, 0.3498, 0.74], ["O", 0.349, 0.5887, 0.1243], ["Ga", 0.7555, 0.6612, 0.1303], ["O", 0.6966, 0.1733, 0.5539], ["Al", 0.0496, 0.8448, 0.6247], ["O", 0.7008, 0.7738, 0.236], ["O", 0.9947, 0.4683, 0.931], ["O", 0.5515, 0.188, 0.137], ["Al", 0.471, 0.6893, 0.1322], ["O", 0.8029, 0.3547, 0.86], ["O", 0.8033, 0.9155, 0.3766], ["Al", 0.4054, 0.8365, 0.9092], ["O", 0.8289, 0.1178, 0.7417], ["O", 0.3249, 0.1675, 0.3388], ["O", 0.6024, 0.6036, 0.0923], ["O", 0.1506, 0.8716, 0.1661], ["Al", 0.7876, 0.5484, 0.4211], ["Ga", 0.3439, 0.7672, 0.3741], ["O", 0.9486, 0.7594, 0.2699], ["O", 0.2984, 0.3149, 0.1427], ["O", 0.3198, 0.9168, 0.3197], ["Al", 0.9772, 0.6111, 0.9845], ["Ga", 0.2819, 0.9731, 0.7529], ["O", 0.916, 0.2262, 0.9831], ["O", 0.7029, 0.3934, 0.3763], ["Al", 0.3172, 0.3403, 0.9888], ["O", 0.4655, 0.4107, 0.0487], ["Ga", 0.7839, 0.9548, 0.7291], ["Ga", 0.8225, 0.8853, 0.2032], ["O", 0.503, 0.296, 0.4406], ["O", 0.8422, 0.7899, 0.0717], ["Ga", 0.5996, 0.8378, 0.3364], ["O", 0.0304, 0.8539, 0.4798], ["Ga", 0.4093, 0.0331, 0.3829], ["O", 0.2518, 0.4775, 0.9382], ["Al", 0.631, 0.0877, 0.2126], ["O", 0.3622, 0.3777, 0.7377], ["Al", 0.3881, 0.444, 0.1879], ["Ga", 0.6594, 0.2487, 0.4198], ["O", 0.5091, 0.9669, 0.9525], ["O", 0.8766, 0.5442, 0.6747], ["O", 0.9189, 0.8766, 0.6994], ["O", 0.6063, 0.8259, 0.4939], ["O", 0.059, 0.6949, 0.6822], ["O", 0.7302, 0.1531, 0.3121], ["O", 0.6476, 0.5799, 0.4793], ["Ga", 0.9423, 0.4637, 0.2655], ["Al", 0.8606, 0.3977, 0.0059], ["O", 0.291, 0.9577, 0.914], ["O", 0.9966, 0.9635, 0.9829], ["O", 0.952, 0.3583, 0.1454], ["Al", 0.9085, 0.8026, 0.4117], ["Ga", 0.093, 0.7166, 0.2166], ["O", 0.6241, 0.4122, 0.6508], ["O", 0.2349, 0.1126, 0.7091], ["O", 0.3278, 0.0528, 0.1294], ["Ga", 0.3278, 0.2278, 0.6757], ["Ga", 0.1212, 0.4043, 0.8641], ["O", 0.4085, 0.518, 0.5191], ["Al", 0.5602, 0.2587, 0.0007], ["Al", 0.2638, 0.1761, 0.1939], ["Al", 0.2498, 0.6185, 0.0034], ["O", 0.6772, 0.5522, 0.8574], ["O", 0.9193, 0.4676, 0.429], ["O", 0.4563, 0.0145, 0.5358], ["O", 0.1353, 0.4968, 0.5148], ["Ga", 0.6613, 0.9995, 0.9742], ["O", 0.5164, 0.7299, 0.9162], ["O", 0.3023, 0.425, 0.3279], ["Al", 0.8993, 0.8568, 0.9467], ["Ga", 0.7619, 0.4407, 0.7313], ["O", 0.5166, 0.4693, 0.2755], ["Al", 0.0421, 0.2519, 0.0632], ["Ga", 0.0517, 0.9944, 0.1247], ["O", 0.2692, 0.7223, 0.8892], ["O", 0.3809, 0.7777, 0.5265], ["O", 0.2178, 0.6853, 0.3299], ["Ga", 0.5417, 0.4638, 0.4467], ["O", 0.4148, 0.8797, 0.7425], ["O", 0.7899, 0.5479, 0.2594], ["O", 0.1599, 0.2809, 0.9619], ["O", 0.076, 0.5445, 0.2537], ["O", 0.1829, 0.864, 0.6965], ["O", 0.631, 0.9596, 0.6786], ["O", 0.286, 0.6105, 0.6826], ["O", 0.1065, 0.6558, 0.0583], ["Al", 0.3499, 0.3036, 0.4127], ["Al", 0.1993, 0.7171, 0.7499], ["Al", 0.5986, 0.4827, 0.9765], ["O", 0.9287, 0.013, 0.2246], ["Ga", 0.5734, 0.0957, 0.6205], ["O", 0.5722, 0.3587, 0.8798], ["O", 0.4769, 0.7355, 0.2849], ["O", 0.4071, 0.2179, 0.945], ["O", 0.2763, 0.3036, 0.5431], ["O", 0.7693, 0.9189, 0.8861], ["O", 0.1148, 0.1479, 0.1547], ["O", 0.3863, 0.8116, 0.0804], ["Al", 0.6819, 0.7086, 0.5609], ["Al", 0.8474, 0.1905, 0.6033], ["O", 0.7091, 0.9896, 0.1268], ["O", 0.9402, 0.7203, 0.8831], ["Al", 0.2992, 0.9058, 0.1642], ["Ga", 0.3872, 0.0669, 0.9789], ["Ga", 0.9009, 0.6954, 0.7275], ["Ga", 0.6177, 0.6888, 0.8056], ["Ga", 0.9891, 0.4493, 0.59], ["Ga", 0.1848, 0.5294, 0.3692], ["O", 0.8506, 0.5567, 0.0499], ["O", 0.489, 0.2008, 0.6991]]}, "structure_after_r2scan": {"lattice_angstrom": [[11.257, 0.197, -0.115], [0.197, 11.547, -0.087], [-0.115, -0.087, 11.618]], "sites_fractional": [["O", 0.7418, 0.7309, 0.7026], ["O", 0.55, 0.9968, 0.3042], ["Ga", 0.6651, 0.4384, 0.2156], ["O", 0.6752, 0.1568, 0.9362], ["Ga", 0.8662, 0.0548, 0.3724], ["O", 0.8815, 0.3294, 0.6272], ["O", 0.8201, 0.6871, 0.4751], ["Al", 0.8107, 0.2008, 0.8762], ["Al", 0.495, 0.8711, 0.6084], ["O", 0.116, 0.4104, 0.7061], ["O", 0.9291, 0.1142, 0.4995], ["O", 0.5385, 0.6989, 0.6541], ["Ga", 0.2547, 0.46, 0.6275], ["Al", 0.4024, 0.6524, 0.5991], ["O", 0.6991, 0.3857, 0.0674], ["Al", 0.5196, 0.35, 0.7405], ["O", 0.3451, 0.5906, 0.1281], ["Ga", 0.7521, 0.6607, 0.1289], ["O", 0.698, 0.1741, 0.5526], ["Al", 0.0463, 0.8422, 0.6252], ["O", 0.6967, 0.7778, 0.2261], ["O", 0.9911, 0.4699, 0.9268], ["O", 0.5561, 0.1934, 0.1389], ["Al", 0.4693, 0.6869, 0.1445], ["O", 0.8037, 0.3518, 0.8577], ["O", 0.7956, 0.9095, 0.3752], ["Al", 0.4081, 0.8383, 0.9129], ["O", 0.8287, 0.1179, 0.7441], ["O", 0.3257, 0.1705, 0.3363], ["O", 0.598, 0.6019, 0.0914], ["O", 0.1532, 0.8693, 0.1648], ["Al", 0.7862, 0.5399, 0.4174], ["Ga", 0.3447, 0.773, 0.3769], ["O", 0.9474, 0.7595, 0.2695], ["O", 0.2955, 0.3155, 0.1423], ["O", 0.32, 0.9203, 0.3184], ["Al", 0.972, 0.611, 0.9858], ["Ga", 0.2773, 0.9773, 0.7554], ["O", 0.9175, 0.2261, 0.9841], ["O", 0.709, 0.3902, 0.3682], ["Al", 0.3165, 0.3403, 0.9908], ["O", 0.4629, 0.4091, 0.0518], ["Ga", 0.7826, 0.9581, 0.7322], ["Ga", 0.8269, 0.8802, 0.2012], ["O", 0.5046, 0.3044, 0.4368], ["O", 0.8452, 0.7836, 0.069], ["Ga", 0.6094, 0.8432, 0.3397], ["O", 0.0264, 0.8466, 0.4816], ["Ga", 0.4102, 0.0348, 0.3809], ["O", 0.2505, 0.478, 0.9383], ["Al", 0.6337, 0.0889, 0.2141], ["O", 0.3617, 0.381, 0.7341], ["Al", 0.3841, 0.4444, 0.1884], ["Ga", 0.6644, 0.2525, 0.4203], ["O", 0.5106, 0.9658, 0.9563], ["O", 0.8785, 0.5396, 0.6731], ["O", 0.9145, 0.874, 0.6977], ["O", 0.6032, 0.8236, 0.4944], ["O", 0.0604, 0.6948, 0.683], ["O", 0.7331, 0.1491, 0.3171], ["O", 0.6464, 0.5726, 0.4802], ["Ga", 0.9467, 0.4641, 0.2635], ["Al", 0.8612, 0.3979, 0.0028], ["O", 0.289, 0.959, 0.9149], ["O", 0.9907, 0.9612, 0.9885], ["O", 0.959, 0.3629, 0.1409], ["Al", 0.9049, 0.7947, 0.4114], ["Ga", 0.0953, 0.7168, 0.2163], ["O", 0.6242, 0.41, 0.6542], ["O", 0.2334, 0.1203, 0.7172], ["O", 0.3322, 0.0518, 0.1298], ["Ga", 0.3252, 0.2303, 0.6745], ["Ga", 0.1204, 0.4049, 0.8606], ["O", 0.3994, 0.5287, 0.5122], ["Al", 0.5608, 0.2619, 0.0034], ["Al", 0.2669, 0.1773, 0.1922], ["Al", 0.2483, 0.6188, 0.0038], ["O", 0.6773, 0.5486, 0.8567], ["O", 0.9235, 0.4601, 0.426], ["O", 0.4535, 0.0187, 0.5334], ["O", 0.136, 0.503, 0.5166], ["Ga", 0.6638, 0.0021, 0.9765], ["O", 0.5187, 0.7294, 0.9077], ["O", 0.302, 0.4248, 0.3272], ["Al", 0.8988, 0.8527, 0.9481], ["Ga", 0.7656, 0.438, 0.7299], ["O", 0.5161, 0.4757, 0.2723], ["Al", 0.0467, 0.2537, 0.0606], ["Ga", 0.0507, 0.9957, 0.1272], ["O", 0.2666, 0.7233, 0.8952], ["O", 0.3729, 0.7859, 0.5296], ["O", 0.2198, 0.6884, 0.3325], ["Ga", 0.5321, 0.47, 0.4384], ["O", 0.4145, 0.8843, 0.7423], ["O", 0.7889, 0.5474, 0.258], ["O", 0.1609, 0.2823, 0.9589], ["O", 0.0768, 0.5488, 0.2583], ["O", 0.1775, 0.8666, 0.7037], ["O", 0.63, 0.9619, 0.6749], ["O", 0.2891, 0.6145, 0.6874], ["O", 0.1032, 0.6541, 0.0604], ["Al", 0.3479, 0.3039, 0.4125], ["Al", 0.1994, 0.7207, 0.7562], ["Al", 0.5966, 0.4843, 0.9738], ["O", 0.9335, 0.005, 0.234], ["Ga", 0.5742, 0.0981, 0.6145], ["O", 0.5668, 0.3597, 0.882], ["O", 0.4804, 0.7369, 0.2923], ["O", 0.4079, 0.2169, 0.9468], ["O", 0.2764, 0.3044, 0.5412], ["O", 0.7679, 0.9177, 0.8848], ["O", 0.116, 0.1474, 0.1516], ["O", 0.3931, 0.8108, 0.0826], ["Al", 0.6796, 0.7031, 0.559], ["Al", 0.8514, 0.1853, 0.6066], ["O", 0.7147, 0.9914, 0.1273], ["O", 0.9396, 0.717, 0.8813], ["Al", 0.3029, 0.9065, 0.164], ["Ga", 0.3855, 0.0681, 0.9793], ["Ga", 0.9025, 0.6905, 0.7265], ["Ga", 0.6186, 0.6846, 0.7997], ["Ga", 0.9906, 0.4441, 0.5869], ["Ga", 0.1885, 0.5361, 0.3751], ["O", 0.8474, 0.555, 0.0495], ["O", 0.4906, 0.2028, 0.6976]]}, "run_times": ["r²SCAN and HSE06 on the channel's crystal in our DFT code (8 atoms): 279 s on 16 vCPUs (AMD EPYC).", "melt, quench and vibrations of the glass with PET-MAD, 6 runs (125 atoms): 2,563 to 3,198 s each on 4 vCPUs (AMD EPYC).", "r²SCAN relaxation of the glass in our DFT code, 6 runs (125 atoms): 83 to 258 s each on 16 vCPUs (AMD EPYC).", "levels of the glass in our DFT code, once with HSE06 and twice with dielectric-dependent PBE0, 6 runs (125 atoms): 264 to 330 s each on 16 vCPUs (AMD EPYC).", "melt and quench of the insulator on the channel with PET-MAD, 10 runs (270 atoms): 1,640 to 2,288 s each on 16 vCPUs (AMD EPYC).", "r²SCAN relaxation of the stack in our DFT code, 10 runs (270 atoms): 268 to 981 s each on 16 vCPUs (AMD EPYC, Intel Xeon)."]}